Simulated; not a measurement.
{"formula": "La4BiAs2Se", "space_group": "P2/m", "property": "plasma frequency and Fermi velocity", "method": {"name": "r²SCAN+rVV10", "program": "The DFT code and BoltzTraP2 26.3.1", "known_error": "In our tests on 28 metals, its plasma frequencies missed the measured ones by 13% in the median and were mostly too high, most of all in the magnets Fe and FeSn, at 1.7 and 2.6 times the measured."}, "notes": ["BoltzTraP2 interpolated the bands from 638 irreducible k-points. The sums over the Fermi surface are at 300 K, without spin–orbit coupling. The plasma frequency is Drude's, unscreened. All electrons are taken to have one mean free path λ, which isn't calculated. Correlations that make electrons heavier are left out."], "values": {"plasma_frequency_eV": 3.13, "rms_fermi_velocity_1e5_m_per_s": 6.34, "resistivity_times_mean_free_path_1e-16_ohm_m2": 31.9, "lowest_plasma_frequency_eV": 3.07, "highest_plasma_frequency_eV": 3.17, "resistivity_times_mean_free_path_along_best_axis_1e-16_ohm_m2": 31.4, "resistivity_times_mean_free_path_along_worst_axis_1e-16_ohm_m2": 32.7}, "structure": {"cell": {"a": 7.649, "b": 4.424, "c": 7.714, "beta": 109.28}, "sites": [["La", "2m", 0.2499, 0, 0.7366], ["La", "2n", 0.2605, 0.5, 0.2661], ["Bi", "1a", 0, 0, 0], ["As", "1f", 0, 0.5, 0.5], ["As", "1g", 0.5, 0, 0.5], ["Se", "1e", 0.5, 0.5, 0]], "relaxed_in": "r²SCAN+rVV10", "starting_structure": "a calculated one from the Alexandria database"}, "ground_state": {"method": "r²SCAN+rVV10", "program": "dft", "energy_above_hull_meV_per_atom": 31, "magnetic_order": "none"}, "notes_on_the_results": {"notes": ["The plasma frequency is 3.17 eV along a, 3.16 along b and 3.07 normal to the ab plane, with a root mean square of 3.13. On their own k-mesh, these sums have 0.29 states per eV and atom at the Fermi level.", "The resistivity times λ is 31.4 × 10⁻¹⁶ Ω m² at 10° from the normal to the bc plane, 31.6 along b and 32.7 at 10° from c, with a harmonic mean of 31.9."]}, "run_times": {"this_property": ["r²SCAN+rVV10 single point with band energies, 5 runs (8 atoms, 200 k-points): from 11 s (bands at 241 k-points) to 27 s (bands at 638 k-points) on 16 vCPUs (AMD EPYC), summing to 92 s.", "BoltzTraP2, band interpolation and Boltzmann transport, 3 runs (8 atoms, 2 bands): from 2 s (91 irreducible k-points) to 4 s (638 irreducible k-points) on 4 vCPUs (AMD EPYC), summing to 8 s.", "Together these used 25 vCPU-minutes."]}}